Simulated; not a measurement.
{"material": "amorphous Si₀.₉Hf₀.₁O₂ on Ge", "family": "amorphous insulators on silicon, germanium and other cubic channels", "design": {"channel": "Ge", "host": "Si", "guest": "Hf", "share": 0.1, "nitrogen": 0}, "what": "one cell of amorphous Si₀.₉Hf₀.₁O₂", "formula": "Hf4O76Si34", "method": "Quenched from the melt with the learned potential PET-MAD, which also gave the vibrations, and relaxed with its cell in r²SCAN (our DFT code). The gap with vibrations is from one snapshot, so its difference from the gap at rest is noisy. A gap is at Γ. It passes over one filled level for every 20 anions, and up to as many empty ones that are spread over fewer than ten atoms. The optical permittivity is from r²SCAN in VASP.", "check_against_measurements": {"summary": "This method failed its check, against internal photoemission from one group on 12 channels and photoemission from seven groups on silicon. Between channels, a change in the insulator's conduction edge over the channel's valence edge was 0.68 eV off (root mean square), where 0.5 was allowed and predicting no change gives 0.70. A change of insulator was 0.69 eV off for electrons, against 0.64, and 0.87 for holes, against 0.92. Without silica, both were about twice as far off as predicting no change. Against internal photoemission, the conduction edges of insulators other than silica lay 0.5 eV too low on silicon, on average, and 0.5 eV too high on germanium. Barriers for holes were 0.7 eV too high on average, and Al₂O₃'s and HfO₂'s on silicon 0.9 to 2.3 eV too high. Nine of the alloy channels weren't compared, SiGe among them. The channel's gap, which the barrier for electrons subtracts, is unchecked, as are the density, the permittivity and the bonds.", "properties": {}}, "caveats": ["By our own rule, a cell is partly crystallised if its cations' strongest Bragg peak is over half a perfect crystal's. Glassy ones have 0.15 to 0.4 of it, and some lie between.", "The hybrid's gaps of these glasses can miss those of real films by about 2 eV either way. Silica's is 9.9 eV against a measured 8.9 (Afanas'ev and Stesmans, 2000)."], "quench_ps": 13.8, "partly_crystallised": false, "density_g_cm3": 2.808, "optical_permittivity_zz": 2.258, "gap_ev": {"r2scan": 5.839, "hse06": 6.954, "dielectric_dependent_pbe0": 9.696, "dielectric_dependent_pbe0_with_vibrations": 9.362}, "cations": {"Hf": {"anions_around": 4.75, "median_bond_angstrom": 1.959}, "Si": {"anions_around": 4.0, "median_bond_angstrom": 1.623}}, "largest_force_left_ev_angstrom": 0.022, "structure_from_learned_potential": {"lattice_angstrom": [[11.974, 0.0, 0.0], [0.0, 11.974, 0.0], [0.0, 0.0, 11.974]], "sites_fractional": [["O", 0.7672, 0.8287, 0.2223], ["Hf", 0.0031, 0.0476, 0.0357], ["O", 0.386, 0.9831, 0.0887], ["O", 0.1368, 0.1952, 0.6027], ["Si", 0.5218, 0.0848, 0.8663], ["O", 0.579, 0.8724, 0.1299], ["O", 0.568, 0.6662, 0.5787], ["O", 0.5954, 0.685, 0.2349], ["Si", 0.2722, 0.7335, 0.2107], ["O", 0.9623, 0.3839, 0.2018], ["O", 0.9874, 0.8734, 0.2558], ["Si", 0.4027, 0.3872, 0.2171], ["O", 0.3059, 0.3309, 0.5512], ["Si", 0.2683, 0.8608, 0.6092], ["O", 0.0457, 0.9993, 0.6582], ["O", 0.3847, 0.7967, 0.5816], ["Si", 0.9697, 0.7951, 0.9042], ["Si", 0.2816, 0.4071, 0.012], ["O", 0.1702, 0.1044, 0.7994], ["Si", 0.4888, 0.5275, 0.9531], ["O", 0.9655, 0.1833, 0.7396], ["O", 0.101, 0.4829, 0.3352], ["O", 0.2799, 0.1587, 0.4249], ["O", 0.547, 0.1939, 0.9438], ["O", 0.2242, 0.6378, 0.5319], ["Si", 0.0212, 0.371, 0.3255], ["O", 0.7235, 0.538, 0.8951], ["O", 0.793, 0.2962, 0.8277], ["Si", 0.8882, 0.7258, 0.5263], ["O", 0.3904, 0.087, 0.8329], ["O", 0.5436, 0.5633, 0.0683], ["Si", 0.8637, 0.8465, 0.312], ["O", 0.1104, 0.5439, 0.7743], ["O", 0.7729, 0.7203, 0.5963], ["O", 0.3749, 0.3229, 0.3296], ["O", 0.1034, 0.2614, 0.3293], ["O", 0.4917, 0.2388, 0.4888], ["Si", 0.6939, 0.6105, 0.5802], ["Si", 0.1756, 0.1427, 0.3392], ["O", 0.7724, 0.4687, 0.2714], ["O", 0.1979, 0.3458, 0.7512], ["Si", 0.2105, 0.7908, 0.8323], ["Si", 0.9421, 0.9136, 0.6685], ["O", 0.1709, 0.6448, 0.1873], ["Hf", 0.6737, 0.0175, 0.6288], ["Si", 0.078, 0.1223, 0.6996], ["O", 0.1855, 0.7954, 0.6983], ["O", 0.3015, 0.731, 0.3429], ["O", 0.9443, 0.1764, 0.9521], ["O", 0.715, 0.7088, 0.0471], ["O", 0.5987, 0.0792, 0.7586], ["Si", 0.4809, 0.2964, 0.9944], ["O", 0.9917, 0.3712, 0.843], ["O", 0.5084, 0.6132, 0.8533], ["Si", 0.4892, 0.9096, 0.0375], ["Si", 0.9203, 0.2562, 0.8452], ["O", 0.539, 0.4022, 0.9183], ["O", 0.9527, 0.6017, 0.2297], ["O", 0.9591, 0.8339, 0.562], ["Si", 0.3656, 0.2619, 0.4502], ["Si", 0.4461, 0.7339, 0.8526], ["O", 0.2597, 0.9132, 0.8658], ["Si", 0.5152, 0.7863, 0.6167], ["Si", 0.9787, 0.0049, 0.3009], ["O", 0.0884, 0.6996, 0.3771], ["O", 0.3143, 0.7053, 0.8405], ["O", 0.2861, 0.4032, 0.1473], ["O", 0.2007, 0.856, 0.4927], ["O", 0.9119, 0.3845, 0.4122], ["O", 0.2953, 0.983, 0.6616], ["O", 0.3485, 0.2964, 0.9664], ["O", 0.0798, 0.0528, 0.3766], ["Si", 0.6663, 0.772, 0.1562], ["Si", 0.4937, 0.613, 0.1839], ["O", 0.7422, 0.547, 0.4689], ["O", 0.9481, 0.9019, 0.985], ["O", 0.958, 0.6153, 0.5557], ["O", 0.8949, 0.6866, 0.9316], ["O", 0.6886, 0.3417, 0.4429], ["Si", 0.0778, 0.6057, 0.2795], ["O", 0.5543, 0.9835, 0.9469], ["Si", 0.618, 0.2683, 0.5351], ["Hf", 0.681, 0.4099, 0.7894], ["O", 0.3565, 0.5117, 0.9706], ["Si", 0.7903, 0.614, 0.9819], ["O", 0.857, 0.7438, 0.3965], ["Si", 0.8792, 0.4924, 0.1904], ["O", 0.4549, 0.798, 0.9698], ["O", 0.1641, 0.0231, 0.0437], ["O", 0.4559, 0.5057, 0.2561], ["O", 0.1036, 0.4112, 0.5672], ["Si", 0.1153, 0.4219, 0.8311], ["O", 0.2382, 0.0851, 0.2308], ["O", 0.9458, 0.8363, 0.7784], ["Si", 0.2796, 0.0245, 0.7913], ["O", 0.2363, 0.8592, 0.1754], ["O", 0.8252, 0.978, 0.6667], ["O", 0.839, 0.5202, 0.0676], ["O", 0.4893, 0.3246, 0.1276], ["Si", 0.2571, 0.9882, 0.1354], ["O", 0.6791, 0.1478, 0.5363], ["O", 0.8611, 0.9749, 0.3676], ["Hf", 0.1005, 0.5666, 0.6109], ["O", 0.161, 0.4185, 0.9588], ["O", 0.9651, 0.0818, 0.1905], ["Si", 0.7802, 0.4333, 0.4034], ["O", 0.5072, 0.8009, 0.7535], ["O", 0.7092, 0.5236, 0.679], ["O", 0.3863, 0.6904, 0.1536], ["Si", 0.1883, 0.3195, 0.617], ["O", 0.5862, 0.8908, 0.5715], ["O", 0.103, 0.7612, 0.9064], ["Si", 0.2059, 0.7319, 0.4374], ["O", 0.6128, 0.3238, 0.6582]]}, "structure_after_r2scan": {"lattice_angstrom": [[11.783, 0.188, 0.242], [0.188, 11.827, -0.238], [0.242, -0.238, 12.254]], "sites_fractional": [["O", 0.7562, 0.8375, 0.2348], ["Hf", 0.9951, 0.0545, 0.0345], ["O", 0.3827, 0.9745, 0.0716], ["O", 0.1443, 0.1873, 0.6121], ["Si", 0.521, 0.0771, 0.8694], ["O", 0.5776, 0.8737, 0.1223], ["O", 0.5719, 0.6584, 0.5755], ["O", 0.5901, 0.6909, 0.2361], ["Si", 0.2674, 0.7401, 0.2108], ["O", 0.9737, 0.3844, 0.1953], ["O", 0.9821, 0.8723, 0.2509], ["Si", 0.3915, 0.3938, 0.2185], ["O", 0.3053, 0.328, 0.5527], ["Si", 0.2676, 0.8559, 0.6126], ["O", 0.0479, 0.9943, 0.6708], ["O", 0.387, 0.7894, 0.581], ["Si", 0.968, 0.7945, 0.9026], ["Si", 0.2765, 0.4159, 0.0175], ["O", 0.1665, 0.1036, 0.8087], ["Si", 0.4936, 0.5226, 0.9599], ["O", 0.966, 0.1894, 0.7454], ["O", 0.1029, 0.4876, 0.331], ["O", 0.2848, 0.1591, 0.4151], ["O", 0.5419, 0.1793, 0.958], ["O", 0.219, 0.6335, 0.5213], ["Si", 0.0281, 0.3735, 0.3162], ["O", 0.7285, 0.5381, 0.8986], ["O", 0.7876, 0.3037, 0.8277], ["Si", 0.8905, 0.729, 0.5228], ["O", 0.3885, 0.0827, 0.8387], ["O", 0.5511, 0.5647, 0.0685], ["Si", 0.8585, 0.8532, 0.3154], ["O", 0.1029, 0.5492, 0.7731], ["O", 0.7743, 0.7227, 0.5966], ["O", 0.3677, 0.3339, 0.3311], ["O", 0.112, 0.2632, 0.3211], ["O", 0.4957, 0.2457, 0.477], ["Si", 0.7023, 0.6083, 0.5809], ["Si", 0.1827, 0.1426, 0.3305], ["O", 0.7749, 0.4639, 0.2693], ["O", 0.1967, 0.3477, 0.7538], ["Si", 0.2132, 0.7837, 0.8304], ["Si", 0.9428, 0.9101, 0.676], ["O", 0.1695, 0.6483, 0.1878], ["Hf", 0.6738, 0.0186, 0.6305], ["Si", 0.0804, 0.1202, 0.7079], ["O", 0.1879, 0.7868, 0.7004], ["O", 0.2959, 0.7385, 0.3393], ["O", 0.9354, 0.1848, 0.9552], ["O", 0.7243, 0.7082, 0.0579], ["O", 0.5982, 0.0854, 0.7609], ["Si", 0.4777, 0.2927, 0.9998], ["O", 0.9891, 0.3785, 0.8552], ["O", 0.5131, 0.5913, 0.8501], ["Si", 0.4927, 0.8982, 0.0261], ["Si", 0.9165, 0.2644, 0.8515], ["O", 0.5424, 0.3925, 0.9253], ["O", 0.9494, 0.6037, 0.2318], ["O", 0.9626, 0.8335, 0.5653], ["Si", 0.3663, 0.2656, 0.4441], ["Si", 0.4508, 0.7172, 0.8476], ["O", 0.2628, 0.9065, 0.8644], ["Si", 0.517, 0.781, 0.6173], ["Si", 0.9774, 0.0075, 0.2958], ["O", 0.0826, 0.7078, 0.3767], ["O", 0.3173, 0.6928, 0.8367], ["O", 0.2746, 0.4088, 0.1504], ["O", 0.1983, 0.8557, 0.5022], ["O", 0.9171, 0.3806, 0.4029], ["O", 0.295, 0.9784, 0.6682], ["O", 0.3451, 0.3003, 0.9698], ["O", 0.0849, 0.0524, 0.3619], ["Si", 0.6648, 0.7762, 0.1619], ["Si", 0.4919, 0.6179, 0.1822], ["O", 0.7492, 0.544, 0.468], ["O", 0.9422, 0.9082, 0.9801], ["O", 0.9615, 0.614, 0.5447], ["O", 0.8994, 0.6836, 0.9319], ["O", 0.6953, 0.3365, 0.4391], ["Si", 0.0751, 0.6106, 0.2795], ["O", 0.5572, 0.966, 0.9319], ["Si", 0.6191, 0.2708, 0.5308], ["Hf", 0.6782, 0.419, 0.7852], ["O", 0.3595, 0.5176, 0.9865], ["Si", 0.7973, 0.6102, 0.9852], ["O", 0.8536, 0.7544, 0.4004], ["Si", 0.8827, 0.4914, 0.1877], ["O", 0.4639, 0.7798, 0.9644], ["O", 0.1581, 0.0246, 0.0429], ["O", 0.4457, 0.5144, 0.2511], ["O", 0.0999, 0.4074, 0.5752], ["Si", 0.1122, 0.4309, 0.8346], ["O", 0.2482, 0.0906, 0.2193], ["O", 0.9454, 0.8282, 0.7783], ["Si", 0.279, 0.0204, 0.797], ["O", 0.2288, 0.8652, 0.1754], ["O", 0.8237, 0.9786, 0.677], ["O", 0.8469, 0.5163, 0.067], ["O", 0.482, 0.325, 0.1298], ["Si", 0.2547, 0.9881, 0.1263], ["O", 0.6771, 0.1452, 0.5374], ["O", 0.8604, 0.9846, 0.3706], ["Hf", 0.0988, 0.5676, 0.6118], ["O", 0.1611, 0.4369, 0.9575], ["O", 0.9579, 0.0829, 0.19], ["Si", 0.7838, 0.4285, 0.3973], ["O", 0.5085, 0.7856, 0.7515], ["O", 0.7239, 0.5275, 0.6793], ["O", 0.3863, 0.6995, 0.1507], ["Si", 0.1875, 0.3159, 0.623], ["O", 0.5858, 0.8892, 0.5805], ["O", 0.1037, 0.7606, 0.9059], ["Si", 0.2006, 0.7332, 0.4368], ["O", 0.6118, 0.3339, 0.6514]]}, "run_times": ["r²SCAN and HSE06 on the channel's crystal in our DFT code (8 atoms): 44 s on 16 vCPUs (Intel Xeon).", "melt, quench and vibrations of the glass with PET-MAD, 6 runs (114 atoms): 2,569 to 2,647 s each on 4 vCPUs (AMD EPYC).", "r²SCAN relaxation of the glass in our DFT code, 6 runs (114 atoms): 123 to 323 s each on 16 vCPUs (AMD EPYC, Intel Xeon).", "levels of the glass in our DFT code, once with HSE06 and twice with dielectric-dependent PBE0, 6 runs (114 atoms): 223 to 369 s each on 16 vCPUs (AMD EPYC, Intel Xeon).", "melt and quench of the insulator on the channel with PET-MAD, 10 runs (245 atoms): 665 to 1,480 s each on 16 vCPUs (AMD EPYC, Intel Xeon).", "r²SCAN relaxation of the stack in our DFT code, 10 runs (245 atoms): 317 to 953 s each on 16 vCPUs (AMD EPYC, Intel Xeon)."]}